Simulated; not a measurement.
{"formula": "BaO", "space_group": "Fm-3m", "property": "relaxed structure and ground state", "method": {"name": "revPBE+D3", "program": "dft", "in_general": "The crystal is relaxed with density functional theory in a plane-wave PAW code, using revPBE+D3, with spin. That is revPBE, a GGA functional, with the D3(BJ) correction for dispersion forces. DFT starts from a learned potential's guess (PET-MAD or PET-OMat) where that lies near the starting structure, and from the starting structure too where the guess goes far. A few collinear magnetic orders are tried wherever a moment survives, and the relaxation keeps the starting symmetry unless such an order lowers it. All this is at 0 K, for perfectly ordered crystals, without zero-point energy, spin–orbit coupling or a Hubbard U."}, "values": {"volume_Å3_per_atom": 21.27, "density_g_per_cm3": 5.99, "formation_energy_eV_per_atom": -2.598, "band_gap_eV": 2.14, "least_direct_gap_eV": 2.14, "magnetic_order": "none"}, "structure": {"cell": {"a": 5.541}, "sites": [["Ba", "4a", 0, 0, 0], ["O", "4b", 0.5, 0.5, 0.5]], "relaxed_in": "revPBE+D3", "starting_structure": "a measured one from the Crystallography Open Database", "before_relaxation": {"space_group": "Fm-3m", "cell": {"a": 5.523}, "sites": [["Ba", "4a", 0, 0, 0], ["O", "4b", 0.5, 0.5, 0.5]]}}, "measured": ["Measured at an unlisted temperature: a = 5.523 Å (Wyckoff, Crystal Structures, volume 1, 1963; COD 9008599). That cell is probably in the old kX units, and so may be 0.2% too short. The relaxed volume is 1.0% larger."], "notes_on_the_results": {"notes": ["Relaxed BaO: space group Fm-3m, 2 atoms in the primitive cell, 21.27 Å³ per atom, 5.99 g/cm³", "Neighbours: Ba has 6 O at 2.77 Å [BaO₆ octahedron]. O has 6 Ba at 2.77 Å. The shortest Ba–Ba distance is 3.92 Å.", "Formation energy: −2.598 eV per atom, from bcc Ba (space group Im-3m) and O₂ molecules.", "Magnetism: no moments survive from a start with parallel spins.", "Band gap (revPBE+D3): 2.14 eV, direct, at X."]}, "run_times": {"this_calculation": ["The learned potential PET-MAD, first guess at the structure, which DFT may not use (2 atoms): 9 s on 4 vCPUs (AMD EPYC).", "revPBE+D3 single point, 2 runs (2 atoms): 1 s (1,024 k-points) and 7 s (6×6×6 k-mesh, spin-polarised) on 4 vCPUs (Intel Xeon).", "revPBE+D3 relaxation (2 atoms, 6×6×6 k-mesh, 4 steps): 1 s on 4 vCPUs (Intel Xeon).", "revPBE+D3 single point with band energies, 3 runs (2 atoms, 6×6×6 k-mesh): from 1 s (bands at 68 k-points) to 1 s (bands at 6 k-points) on 4 vCPUs (Intel Xeon), summing to 3 s.", "s-dftd3, D3 dispersion energies at several volumes (2 atoms): 1 s on 4 vCPUs (AMD EPYC).", "Together these used 88 vCPU-seconds."]}}